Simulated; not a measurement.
{"formula": "C14H16N10O8S2", "space_group": "P-1", "property": "relaxed structure and formation energy", "method": {"name": "r²SCAN+rVV10", "program": "dft", "known_error": "On molecular and organic crystals with hydrogen in our tests, none with a Hubbard U, it put 14 formation energies 0.1 eV per atom below their measured enthalpies, and made volumes 5% too small, on average. Its competing phases and elements may have used any of our builds. Put on one zero, their energies agreed within 0.13 meV per atom in nine of ten, but about one magnetic run in fifty ended in another state."}, "notes": ["The hull is built from a list of measured and predicted phases of these elements, in the same method. Most of those were relaxed by a learned potential and then loosely by DFT, which in a few left the potential's cell as it was.", "The formation energy leaves out zero-point energy, which matters with so much hydrogen, and in our tests those of compounds rich in N–H bonds lay 0.06 to 0.19 eV per atom below their measured enthalpies.", "The cohesive energy is relative to free atoms, and not to free molecules.", "An organic compound can lie far above the hull and still keep, since its bonds change only over high barriers.", "The groups are judged by their atoms' distances, and leave out bonds to metals.", "A label such as C1 counts that element's sites, in the structure's order.", "The formation energy is relative to graphite, H₂ molecules, O₂ molecules, N₂ molecules and orthorhombic S₈.", "Our list of phases has no other structure of this formula, so none was compared.", "In a crystal of molecules, the gap in r²SCAN+rVV10 was typically 35 to 45% narrower than by G₀W₀ in our tests."], "values": {"formation_energy_eV_per_atom": -0.126, "energy_above_hull_meV_per_atom": 431, "cohesive_energy_eV_per_atom": 4.57, "band_gap_eV": 2.16, "gap_is_direct": false, "least_direct_gap_eV": 2.2, "density_g_per_cm3": 1.65, "volume_Å3_per_atom": 10.37, "magnetic_order": "none", "covalent_groups_of_non_metals_per_formula_unit": {"C10H4N10O6": 1, "C2H6OS": 2}, "dimensions_of_bonding": 0, "is_polar": false, "nearest_neighbours_Å": {"H–N": 1.05, "C–H": 1.08, "O–N": 1.23, "C–N": 1.3, "C–O": 1.35, "C–C": 1.39, "O–S": 1.53}, "neighbours": {"C1": "1 N at 1.33 Å and 2 C at 1.42 and 1.44 Å", "C2": "2 C at 1.39 and 1.42 Å and 1 N at 1.42 Å", "C3 and C6": "1 N at 1.30 Å, 1 O at 1.35 Å and 1 C at 1.43 to 1.44 Å", "C4 and C7": "3 H at 1.09 Å and 1 S at 1.79 Å", "C5": "1 H at 1.08 Å, 1 N at 1.33 Å and 1 C at 1.39 Å (N–C–C 106°)", "H1, H2, H3, H4, H5, H7 and H8": "1 C at 1.08 to 1.09 Å", "H6": "1 N at 1.05 Å, facing 1 O at 1.61 Å (N–H···O 172°)", "O1 and O3": "1 N at 1.23 Å", "O2": "2 C at 1.35 Å (102° apart)", "O4": "1 S at 1.53 Å", "N1": "2 O at 1.23 Å (124° apart) and 1 C at 1.42 Å", "N2, N3 and N5": "1 C at 1.30 to 1.33 Å and 1 N at 1.34 to 1.38 Å (C–N–N 106°)", "N4": "1 H at 1.05 Å, 1 C at 1.33 Å and 1 N at 1.34 Å (C–N–N 114°)", "S": "1 O at 1.53 Å and 2 C at 1.79 Å"}, "lowest_mixture_of_other_formulas": [{"formula": "(NH4)2SO4", "space_group": "Pna2_1", "share_of_atoms": 0.6, "formation_energy_eV_per_atom": -0.92, "structure_is_from": "the Materials Project"}, {"formula": "C", "share_of_atoms": 0.28}, {"formula": "N2", "space_group": "P4_2/mnm", "share_of_atoms": 0.12, "formation_energy_eV_per_atom": -0.047, "structure_is_from": "the Materials Project"}], "energy_above_that_mixture_meV_per_atom": 431}, "structure": {"cell": {"a": 6.478, "b": 8.41, "c": 10.313, "alpha": 68.14, "beta": 87.49, "gamma": 83.88}, "sites": [["C", "2i", 0.0045, 0.0261, 0.2189], ["C", "2i", 0.0242, 0.9064, 0.3587], ["C", "2i", 0.1512, 0.9364, 0.8866], ["C", "2i", 0.208, 0.4925, 0.8775], ["C", "2i", 0.214, 0.927, 0.405], ["C", "2i", 0.4124, 0.9618, 0.9889], ["C", "2i", 0.4531, 0.4963, 0.6577], ["H", "2i", 0.0846, 0.5342, 0.8], ["H", "2i", 0.1718, 0.5429, 0.9599], ["H", "2i", 0.2353, 0.3527, 0.9231], ["H", "2i", 0.2873, 0.8664, 0.5064], ["H", "2i", 0.3068, 0.5388, 0.601], ["H", "2i", 0.4291, 0.1109, 0.2947], ["H", "2i", 0.4172, 0.4491, 0.4087], ["H", "2i", 0.4802, 0.3566, 0.7032], ["O", "2i", 0.0536, 0.3151, 0.4437], ["O", "2i", 0.3005, 0.0432, 0.8711], ["O", "2i", 0.3036, 0.1731, 0.5869], ["O", "2i", 0.3839, 0.7713, 0.7227], ["N", "2i", 0.1197, 0.2013, 0.553], ["N", "2i", 0.1722, 0.1124, 0.1842], ["N", "2i", 0.168, 0.804, 0.0042], ["N", "2i", 0.2932, 0.0509, 0.298], ["N", "2i", 0.3402, 0.82, 0.0701], ["S", "2i", 0.4419, 0.5775, 0.7954]], "relaxed_in": "r²SCAN+rVV10", "before_relaxation": {"source": "a measured one from the Crystallography Open Database", "space_group": "P-1", "cell": {"a": 6.504, "b": 8.582, "c": 10.425, "alpha": 67.98, "beta": 87.73, "gamma": 84.14}, "sites": [["C", "2i", 0.0061, 0.0276, 0.2162], ["C", "2i", 0.0269, 0.9104, 0.3537], ["C", "2i", 0.1521, 0.9342, 0.8889], ["C", "2i", 0.2025, 0.4981, 0.8693], ["C", "2i", 0.2138, 0.9317, 0.4002], ["C", "2i", 0.4122, 0.961, 0.9897], ["C", "2i", 0.4586, 0.4983, 0.6595], ["H", "2i", 0.0953, 0.5343, 0.798], ["H", "2i", 0.16, 0.5409, 0.9422], ["H", "2i", 0.2224, 0.3745, 0.9092], ["H", "2i", 0.2737, 0.8716, 0.4889], ["H", "2i", 0.333, 0.5363, 0.603], ["H", "2i", 0.412, 0.105, 0.292], ["H", "2i", 0.4214, 0.4605, 0.3987], ["H", "2i", 0.475, 0.3747, 0.7], ["O", "2i", 0.0466, 0.3158, 0.4549], ["O", "2i", 0.2982, 0.0426, 0.8734], ["O", "2i", 0.2986, 0.174, 0.592], ["O", "2i", 0.3852, 0.7692, 0.7203], ["N", "2i", 0.1153, 0.201, 0.5599], ["N", "2i", 0.1712, 0.1147, 0.1809], ["N", "2i", 0.1719, 0.8027, 0.0027], ["N", "2i", 0.2926, 0.0543, 0.2948], ["N", "2i", 0.3467, 0.8199, 0.069], ["S", "2i", 0.4387, 0.5792, 0.7941]]}}, "measured": ["Measured at 100 K: a = 6.504 Å, b = 8.582 Å, c = 10.425 Å, α = 67.98°, β = 87.73° and γ = 84.14° (Yan et al., New Journal of Chemistry, 2020; COD 7059428). The relaxed volume is 3.4% smaller. In the measured cell, the relaxed fractional coordinates put every atom but H within 0.13 Å of its measured place, and every H within 0.21 Å. A measured place of H is often rough, above all where it was found with X-rays, which hardly see H and put it too near the atom that it is bonded to."], "notes_on_the_results": {"notes": ["DFT reaches this structure both by itself and after a learned potential has taken the relaxation's first steps. No distortion of lower symmetry was looked for, except any that an order of spins or orbitals brings, so the crystal may be unstable against one.", "The strongest bonds, judged by their lengths, form separate C₁₀H₄O₆N₁₀ and C₂H₆OS groups, and the shortest contact between those is H–O at 1.61 Å. Between atoms other than H it is O–N at 2.66 Å.", "No moments survive from a start with parallel spins.", "The band gap is indirect, from the zone-boundary point k = (0.5, 0.5, 0) to the zone-boundary point k = (0, 0.5, 0). The least direct gap lies at the zone-boundary point k = (0, 0.5, 0). Here k is in the reciprocal axes of the conventional cell."]}, "run_times": {"relaxation_and_ground_state": ["The learned potential PET-MAD, first guess at the structure, which DFT may not use (50 atoms): 34 s on 4 vCPUs (AMD EPYC).", "r²SCAN+rVV10 single point, 2 runs (50 atoms, 24 k-points, spin-polarised): 14 to 15 s each on 16 vCPUs (AMD EPYC).", "r²SCAN+rVV10 relaxation, 4 runs (50 atoms): from 12 s (24 k-points, 2 steps) to 40 s (24 k-points, 15 steps) on 16 vCPUs (AMD EPYC), summing to 1.7 min.", "r²SCAN+rVV10 single point with band energies, 2 runs (50 atoms, 24 k-points): 12 s (bands at 29 k-points) and 24 s (bands at 86 k-points) on 16 vCPUs (AMD EPYC).", "Together these used 47 vCPU-minutes."]}}